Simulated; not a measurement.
{"formula": "TlBiS2", "space_group": "R-3m", "property": "relaxed structure and ground state", "method": {"name": "BEEF-vdW", "program": "VASP 6.6.1", "in_general": "The crystal is relaxed with density functional theory in VASP, a plane-wave PAW code, using BEEF-vdW, a nonlocal van der Waals functional that was trained on molecules, solids and surfaces, with spin. DFT starts from a learned potential's guess (PET-MAD or PET-OMat) where that lies near the starting structure, and from the starting structure too where the guess goes far. A few collinear magnetic orders are tried wherever a moment survives, and the relaxation keeps the starting symmetry unless such an order lowers it. All this is at 0 K, for perfectly ordered crystals, without zero-point energy, spin–orbit coupling or a Hubbard U. VASP gives the energies, forces and stresses, and our own optimiser moves the atoms and the cell, with the stress corrected for the finite cutoff.", "caveats": ["Spin–orbit coupling, which is left out, may narrow or close this gap. In our tests on 266 insulators with bismuth, pooled over methods from PBE and r²SCAN to hybrids and G₀W₀, it took 0.45 eV off the gap in the median, and up to 1.7."]}, "values": {"volume_Å3_per_atom": 28.66, "density_g_per_cm3": 6.92, "formation_energy_eV_per_atom": -0.464, "band_gap_eV": 0.72, "least_direct_gap_eV": 0.72, "magnetic_order": "none"}, "structure": {"cell": {"a": 4.188, "c": 22.645}, "sites": [["Tl", "3a", 0, 0, 0], ["Bi", "3b", 0, 0, 0.5], ["S", "6c", 0, 0, 0.236]], "relaxed_in": "BEEF-vdW", "starting_structure": "a measured one from the Crystallography Open Database", "before_relaxation": {"space_group": "R-3m", "cell": {"a": 4.104, "c": 21.872}, "sites": [["Tl", "3a", 0, 0, 0], ["Bi", "3b", 0, 0, 0.5], ["S", "6c", 0, 0, 0.2376]]}}, "measured": ["Measured at 295 K: a = 4.104 Å and c = 21.872 Å (Teske and Bensch, Acta Crystallographica E, 2006; COD 2209681). The relaxed volume is 7.8% larger. In the measured cell, the relaxed fractional coordinates put every atom within 0.04 Å of its measured place."], "notes_on_the_results": {"notes": ["Relaxed TlBiS₂: space group R-3m, 4 atoms in the primitive cell, 28.66 Å³ per atom, 6.92 g/cm³", "Neighbours: Tl has 6 S at 3.27 Å [TlS₆ octahedron, angles 80 to 100°]. Bi has 6 S at 2.88 Å [BiS₆ octahedron, angles 87 to 93°]. S has 3 Bi at 2.88 Å and 3 Tl at 3.27 Å.", "Formation energy: −0.464 eV per atom, from hcp Tl (space group P6_3/mmc), rhombohedral Bi (space group R-3m) and orthorhombic S₈ (space group Fddd).", "Magnetism: no moments survive from a start with parallel spins.", "Band gap (BEEF-vdW): 0.72 eV, direct, at Γ. Spin–orbit coupling, which is left out, may narrow or close this gap. In our tests on 266 insulators with bismuth, pooled over methods from PBE and r²SCAN to hybrids and G₀W₀, it took 0.45 eV off the gap in the median, and up to 1.7."]}, "run_times": {"this_calculation": ["VASP, BEEF-vdW single point (4 atoms, 49 k-points, spin-polarised, light settings): 16 s on 16 vCPUs (AMD EPYC).", "The learned potential PET-OMat, finite-difference Hessian to precondition DFT's relaxation, 2 runs (4 atoms): 7 to 9 s each on 4 vCPUs (Intel Xeon).", "VASP, BEEF-vdW relaxation, 2 runs (4 atoms, 3 steps): 78 s (100 k-points) and 78 s (196 k-points) on 16 vCPUs (AMD EPYC).", "VASP, BEEF-vdW single point with band energies (4 atoms, 196 k-points, bands at 153 k-points): 74 s on 16 vCPUs (AMD EPYC).", "Together these used 67 vCPU-minutes."]}}